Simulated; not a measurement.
{"formula": "ZnAuF6", "space_group": "P2_1/c", "property": "magnetic ordering temperature, exchange couplings and magnons", "method": {"name": "r²SCAN fit to collinear orders' energies, with a classical Monte Carlo", "program": "The DFT code and UppASD 6.0.2", "known_error": "On insulators in our tests, it came within a quarter of the measured ordering temperature for 8 of 17, and was mostly too high."}, "notes": ["These values belong to the calculated collinear order, which may well not be the real one, and another order would have others.", "The couplings are from the energies of collinear orders, with the relaxed crystal held. 21 runs were made, in cells of up to 32 atoms. The k-meshes have 45 to 90 points.", "The model leaves out anisotropy, which can hold a collinear order against a small gain.", "The Curie–Weiss temperature is much rougher than an ordering temperature, and can have the wrong sign where couplings compete.", "A coupling's neighbours are the number of such pairs that an atom of its first site has, on average.", "With the same couplings, quantum spins S would have mean-field and Curie–Weiss temperatures (S + 1)/S times as large as these classical ones.", "The values leave out spin–orbit coupling.", "The remaining notes are on the crystal's structure and ground state.", "r²SCAN can choose the wrong magnetic order, or give one to a crystal that really has none."], "caution": "Some of these results are doubtful; see the notes after them.", "values": {"neel_temperature_K": null, "mean_field_temperature_K": null, "curie_weiss_temperature_K": -16, "model_keeps_the_order": false, "magnon_bandwidth_meV": null, "mean_spins_with_what_they_induce_μB": {"Au": 1.0}, "chief_couplings": [{"pair": "Au–Au", "distance_Å": 5.24, "neighbours": 2, "spins": "opposed", "J_meV": -0.45}, {"pair": "Au–Au", "distance_Å": 5.27, "neighbours": 4, "spins": "half opposed", "J_meV": 0.15}, {"pair": "Au–Au", "distance_Å": 5.41, "neighbours": 2, "spins": "opposed", "J_meV": -1.13}, {"pair": "Au–Au", "distance_Å": 5.41, "neighbours": 4, "spins": "half opposed", "J_meV": -0.21}, {"pair": "Au–Au", "distance_Å": 7.54, "neighbours": 2, "spins": "parallel", "J_meV": -0.48}, {"pair": "Au–Au", "distance_Å": 7.56, "neighbours": 2, "spins": "parallel", "J_meV": 0.07}]}, "structure": {"cell": {"a": 5.245, "b": 5.422, "c": 9.04, "beta": 123.32}, "sites": [["Zn", "2a", 0, 0, 0], ["Au", "2d", 0.5, 0, 0.5], ["F", "4e", 0.0963, 0.2009, 0.4319], ["F", "4e", 0.2749, 0.6915, 0.4404], ["F", "4e", 0.3783, 0.0433, 0.2552]], "relaxed_in": "r²SCAN", "starting_structure": "a calculated one from the Alexandria database"}, "ground_state": {"method": "r²SCAN", "program": "dft", "energy_above_hull_meV_per_atom": 55, "magnetic_order": "antiferromagnetic"}, "notes_on_the_results": {"notes": ["They are fitted to E = −Σ J e·e over pairs of unit vectors, so a positive J favours parallel spins. There are 7 couplings, out to 9.0 Å, which take in those of longer bonds. Of the couplings, 1 is too small to tell from none, and taken as none. The fit has no separate term for 2 bonds within that reach, the shortest at 7.54 Å, so their couplings are either missing or taken in by others. The fit misses the energies by 0.04 meV per spin, where those energies span 3.4 meV per spin. So large a misfit could hide weak couplings that matter, so the results are rough.", "All of one atom's couplings add up to: Au +2.35 meV. In such a sum each counts as positive where it favours this order. In the model, parallel spins lie 3.3 meV per spin above this order, with the structure held.", "Cooled in UppASD, the model ends in a spiral or canted state, 0.13 meV per spin below this order. That gain is 9.7% of the cooled state's energy. In that state the Au–Au pairs at 5.41 Å that are opposed in this order have a mean cosine of −0.46, and the Au–Au pairs at 7.54 Å that are parallel in this order have a mean cosine of −0.40.", "In a classical Monte Carlo (UppASD) the cooled state orders at 3.4 K, against 10 K in mean field. Since that state isn't the collinear order that was calculated, neither of its temperatures is given as a value.", "The remaining notes are on the crystal's structure and ground state.", "Without a U, the gap in r²SCAN of a compound with moments on an open d shell can be several times too narrow."]}, "run_times": {"this_property": ["r²SCAN single point, 21 runs (spin-polarised): from 7 s (16 atoms, 90 k-points) to 26 s (32 atoms, 48 k-points) on 16 vCPUs (AMD EPYC), summing to 6.1 min.", "UppASD, classical Heisenberg Monte Carlo temperature scan with the model's ground state (4 spins and 32 couplings per cell, supercells of some thousands of spins): 39 s on 16 vCPUs (AMD EPYC).", "Together these used 1.8 vCPU-hours."]}}